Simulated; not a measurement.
{"formula": "AlVO4", "space_group": "I-4", "property": "Seebeck coefficient against doping and temperature", "of": {"carriers": "electrons"}, "method": {"name": "Boltzmann equation at a constant relaxation time, on r²SCAN's bands with spin–orbit coupling", "program": "The DFT code and BoltzTraP2 26.3.1", "known_error": "In our only tests with gaps over 1 eV in r²SCAN, on three oxides and TiCoSb, whose gaps reach 2.2 eV, it fell short of all 14 measured coefficients, typically by a third."}, "notes": ["BoltzTraP2 interpolated the bands from 196 k-points that symmetry leaves distinct, and misses further points near the edges by about 1 meV.", "Each mass is that of one parabolic band with as many electrons and the same conductivity or Seebeck coefficient.", "The values without an axis are for grains of all orientations side by side.", "While one sign of carrier conducts, the coefficient depends on how the relaxation time changes with energy, and not on its length. The second set of values has scattering in proportion to the density of states, which in doped crystals missed measurements by more, nearly always falling short, and sometimes had the wrong sign.", "Doping only moves the Fermi level in the static crystal's bands, which is crude at 10²¹ per cm³. Phonon drag and polarons are left out, and whether the crystal can be so doped or so heated isn't calculated.", "The remaining notes are on the crystal's structure and ground state.", "In our tests on thirteen oxides of pentavalent V, the gap in r²SCAN was from 13% narrower than the measured one to 30% wider, and more often wider."], "caution": "Some of these results are doubtful; see the notes after them.", "values": {"net_doping_per_cm3": [1e+18, 1e+19, 1e+20, 1e+21], "seebeck_coefficient_microvolt_per_K": {"300 K": [-776, -578, -380, -188], "600 K": [-832, -633, -435, -236], "900 K": [-856, -658, -459, -260]}, "seebeck_coefficient_with_scattering_by_density_of_states_microvolt_per_K": {"300 K": [-704, -506, -312, -140], "600 K": [-799, -601, -403, -210], "900 K": [-843, -644, -446, -250]}, "seebeck_coefficient_by_axis_microvolt_per_K": {"a": {"300 K": [-773, -575, -378, -188], "600 K": [-835, -636, -438, -240], "900 K": [-862, -663, -465, -266]}, "c": {"300 K": [-780, -582, -384, -190], "600 K": [-827, -629, -430, -230], "900 K": [-848, -649, -450, -250]}}, "conductivity_over_relaxation_time_1e18_per_ohm_m_s": {"300 K": [0.0059, 0.059, 0.59, 5.6], "600 K": [0.0043, 0.043, 0.43, 4.1], "900 K": [0.0033, 0.033, 0.33, 3.2]}, "conductivity_over_relaxation_time_by_axis_1e18_per_ohm_m_s": {"a": {"300 K": [0.0053, 0.053, 0.53, 5.0], "600 K": [0.0039, 0.039, 0.39, 3.7], "900 K": [0.0031, 0.031, 0.3, 2.9]}, "c": {"300 K": [0.0071, 0.071, 0.71, 6.8], "600 K": [0.0052, 0.052, 0.52, 4.9], "900 K": [0.0039, 0.039, 0.38, 3.7]}}, "fermi_level_above_the_conduction_band_bottom_eV": {"300 K": [-0.17, -0.1, -0.04, 0.02], "600 K": [-0.39, -0.27, -0.15, -0.03], "900 K": [-0.64, -0.46, -0.28, -0.1]}, "conductivity_mass_in_electron_masses": {"300 K": [4.8, 4.8, 4.8, 5.0], "600 K": [6.5, 6.5, 6.5, 6.8], "900 K": [8.5, 8.5, 8.5, 8.9]}, "seebeck_mass_in_electron_masses": {"300 K": [8.9, 8.9, 8.9, 8.7], "600 K": [6.9, 6.9, 6.8, 6.5], "900 K": [5.5, 5.5, 5.5, 5.3]}, "highest_power_factor_over_relaxation_time_1e10_W_per_m_K2_s": {"300 K": 20, "600 K": 23, "900 K": 21}, "doping_at_that_power_factor_per_cm3": {"300 K": 1e+21, "600 K": 1e+21, "900 K": 1e+21}, "seebeck_coefficient_at_that_power_factor_microvolt_per_K": {"300 K": -188, "600 K": -236, "900 K": -260}, "gap_of_these_bands_eV": 3.82}, "structure": {"cell": {"a": 5.547, "c": 7.937}, "sites": [["Al", "2a", 0, 0, 0], ["V", "2c", 0, 0.5, 0.25], ["O", "8g", 0.0438, 0.2536, 0.1267]], "relaxed_in": "r²SCAN", "starting_structure": "a calculated one from the Open Quantum Materials Database"}, "ground_state": {"method": "r²SCAN", "program": "dft", "energy_above_hull_meV_per_atom": 40, "magnetic_order": "none"}, "notes_on_the_results": {"notes": ["The bands have a gap of 3.82 eV, against a gap of 3.82 eV without spin–orbit coupling.", "Within 0.3 eV of their bottom, the conduction bands have minima at the zone-boundary point k = (0, 0, 1) (one valley), at the zone-boundary point k = (0.5, 0.5, 0) (2 valleys, 0.01 eV higher) and at a point near k = (0.08, 0.5, 0) (4 valleys, in one spin–orbit branch, 0.27 eV higher). Here k is in the reciprocal axes of the conventional cell. Valleys with a barrier of under 15 meV between them count as one. Where the coupling parts the spins, a valley that is named for a point may lie beside it.", "The highest power factor is sought among the dopings of 10¹⁷ to 10²¹ per cm³ that give the coefficient the carriers' own sign, and leave the Fermi level within 0.5 eV of the gap. At 300, 600 and 900 K it is still rising at one of those limits.", "The remaining notes are on the crystal's structure and ground state.", "The crystal's relaxation moved far from the starting structure.", "The crystal lies 40 meV per atom above another structure of this formula, one from the Materials Project in space group P-1."]}, "run_times": {"this_property": ["r²SCAN+SOC single point with band energies, 2 runs (6 atoms, 4×4×4 k-mesh): 8 s (bands at 48 k-points) and 9 s (bands at 188 k-points) on 16 vCPUs.", "BoltzTraP2, band interpolation and Boltzmann transport (6 atoms, 14 bands, 196 irreducible k-points): 8 s on 4 vCPUs (AMD EPYC).", "BoltzTraP2, band interpolation and search for valleys (6 atoms, 14 bands, 196 irreducible k-points): 3 s on 4 vCPUs (AMD EPYC).", "Together these used 5.3 vCPU-minutes."]}}